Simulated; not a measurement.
{"formula": "GdNiSi2", "space_group": "Cmcm", "property": "core-level shift in X-ray photoemission", "of": {"line": "Si 2p", "reference": "silicon, in space group 227"}, "method": {"name": "r²SCAN without spin–orbit coupling, with a core electron lifted to the Fermi level on one atom in a supercell of 64 atoms, and the valence electrons relaxed (ΔSCF). Our own script subtracts the reference crystal's result", "program": "VASP 6.6.1, with our DFT code and pydefect 0.10.1 for a charged supercell's images", "known_error": "Our only tests on magnets were ten lines of Fe, Co, Ni, NiO, Co₃Sn₂S₂, CuBi₂O₄ and VN (to which r²SCAN gives moments), of which divalent Cu's lay 1.5 eV below the measured one, and the others from 0.7 below to 0.4 above, while in ionic oxides without moments most lines were about 1 eV too high."}, "notes": ["The spins were started in the crystal's antiferromagnetic order. The reference, silicon, is calculated with no moments allowed, so any shift includes what the moments themselves do.", "The f states of Gd are treated as ordinary bands, without spin–orbit coupling or a correction for their correlation. If they lie at the Fermi level, both the hole's screening and the energy, which is counted from there, are less sure than usual.", "The reference is counted from its valence band's top, so the shift is higher than it would be from its Fermi level, by up to its gap. The reference's hole is corrected for its periodic images, and that is subtracted with it.", "The sites of Si are numbered as the structure lists them, and a value without a site is the mean over its atoms.", "A positive shift is a higher binding energy than the reference's. The initial-state part is from the level's depth in the ground state, and the screening part is positive where the hole is screened less well than in the reference. Satellites, vibrations and surfaces are left out.", "The level's depth is from the crystal's own cell, and the screening part from two runs of the supercell with the same settings, with the hole and without. There the hole's atom is a species of its own, and the others may have softer PAW files.", "The reference was calculated at its measured structure.", "The remaining notes are on the crystal's structure and ground state.", "r²SCAN can choose the wrong magnetic order in a metal."], "structure": {"cell": {"a": 4.036, "b": 16.328, "c": 3.978}, "sites": [["Gd", "4c", 0, 0.1064, 0.25], ["Ni", "4c", 0, 0.3208, 0.25], ["Si", "4c", 0, 0.4594, 0.25], ["Si", "4c", 0, 0.7502, 0.25]], "relaxed_in": "r²SCAN", "starting_structure": "a calculated one from the Materials Project"}, "values": {"binding_energy_from_the_fermi_level_eV": 98.76, "binding_energy_shift_eV": -0.03, "initial_state_part_eV": 0.34, "screening_part_eV": -0.38, "binding_energy_from_the_fermi_level_by_site_eV": {"Si1": 98.54, "Si2": 98.97}, "binding_energy_shift_by_site_eV": {"Si1": -0.25, "Si2": 0.18}, "initial_state_part_by_site_eV": {"Si1": 0.16, "Si2": 0.53}, "screening_part_by_site_eV": {"Si1": -0.41, "Si2": -0.34}, "counted_from": "the Fermi level", "reference_counted_from": "the valence band's top"}, "ground_state": {"method": "r²SCAN", "program": "our DFT code", "energy_above_hull_meV_per_atom": 0, "magnetic_order": "antiferromagnetic"}, "run_times": {"this_property": ["Our DFT code, r²SCAN DFPT permittivity and Born charges with their ground state (2 atoms, 9×9×9 k-mesh, further k-points of its own for the field's response): 3 s on 4 vCPUs (AMD EPYC).", "pydefect, image-charge correction: 2 s on 4 vCPUs (AMD EPYC).", "Its runs, timed or not, include those on its reference."]}}